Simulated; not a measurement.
{"formula": "ZnSnAs2", "space_group": "I-42d", "property": "the elastic constants, and the bulk, shear and Young's moduli", "method": {"name": "small strains, starting from the crystal as relaxed in r²SCAN+D3", "program": "our DFT code", "run_in": "r²SCAN+D3", "as_run": ["Our DFT code strained the relaxed crystal, in r²SCAN+D3."], "in_general": "The cell is strained slightly along each independent direction, its atoms are relaxed, and the elastic constants are read from the stresses, in the ground state's own method and magnetic order. The moduli are Hill's means for a dense polycrystal at 0 K. They say how a perfect crystal gives at first, and nothing of when it yields or breaks. Our DFT code, VASP or ABINIT gives the forces and stresses, and our own scripts fit the constants to them. Outside our DFT code they also relax the atoms, and they correct VASP's stress for its cutoff."}, "notes": ["Our DFT code strained the relaxed crystal, in r²SCAN+D3."], "values": {"bulk_modulus_in_GPa": 65, "shear_modulus_in_GPa": 36, "Young's_modulus_in_GPa": 92}, "structure": {"cell": {"a": 5.832, "c": 11.705}, "sites": [["Zn", "4a", 0, 0, 0], ["Sn", "4b", 0, 0, 0.5], ["As", "8d", 0.2263, 0.25, 0.125]], "relaxed_in": "r²SCAN+D3", "starting_structure": "a measured one from the Crystallography Open Database"}, "notes_on_the_results": {"notes": ["Elastic constants in GPa (atoms relaxed under strains of about 1%, x along a and y in the plane of a and b): C₁₁ = 96.0, C₁₂ = 49.4, C₁₃ = 48.9, C₃₃ = 98.3, C₄₄ = 47.8, C₆₆ = 47.9.", "A polycrystal, by Hill's mean: bulk modulus 64.9 GPa, shear modulus 36.2 GPa, Young's modulus 91.5 GPa, Poisson's ratio 0.27."]}, "run_times": {"this_calculation": ["Our DFT code, r²SCAN+D3 relaxation in a fixed cell for the elastic constants, 4 runs (8 atoms, 12×12×12 k-mesh): from 1.9 min (5 steps) to 10 min (6 steps) on 16 vCPUs (Intel Xeon), summing to 19 min."]}}